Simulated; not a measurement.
{"formula": "Fe2Ni3Pt3", "space_group": "Pmmm", "property": "electric field gradients and quadrupole couplings", "method": {"name": "r²SCAN", "program": "our DFT code", "known_error": "These runs use our DFT code's usual PAW data, as the ground state did."}, "notes": ["The gradients are for atoms at rest. Vzz is the tensor's principal value of largest size. A coupling is the size of eQVzz/h, for the isotope's tabulated quadrupole moment Q (Stone, IAEA, INDC(NDS)-0833, 2021). A site's number counts its element's sites in the structure's order.", "Spin–orbit coupling is left out, which can move the gradients at and beside Pt. In our tests it moved some heavy elements' by next to nothing, and Bi's in Bi₂Se₃ by over half.", "The gradients are those of the magnetic state, whose order, uneven filling of the orbitals or slight distortion can give a site a gradient or an asymmetry that the structure's symmetry forbids. Where it makes a site's atoms differ, the largest is given. An NQR line leaves out the hyperfine field of that order, which would split it.", "The remaining notes are on the crystal's structure and ground state.", "r²SCAN puts the magnetic metals Cr, Fe and Co too low in energy beside many of their compounds, so one that has been made can seem unstable, most of all where that element is among its competing phases.", "r²SCAN can give a metal moments that are too large, or that the real one lacks, and can choose the wrong order."], "caution": "Some of these results are doubtful; see the notes after them.", "structure": {"cell": {"a": 3.643, "b": 3.767, "c": 7.525}, "sites": [["Fe", "2q", 0, 0, 0.2399], ["Ni", "1b", 0.5, 0, 0], ["Ni", "1e", 0, 0.5, 0], ["Ni", "1g", 0, 0.5, 0.5], ["Pt", "1d", 0.5, 0, 0.5], ["Pt", "2t", 0.5, 0.5, 0.2403]], "relaxed_in": "r²SCAN", "starting_structure": "a calculated one from the Alexandria database"}, "values": {"sites": {"Fe": {"Vzz_1e21_V_per_m2": 2.08, "asymmetry": 0.93}, "Ni1": {"Vzz_1e21_V_per_m2": -1.59, "asymmetry": 0.05, "isotope": "61Ni", "quadrupole_coupling_size_MHz": 6.21, "highest_NQR_line_MHz": 3.11}, "Ni2": {"Vzz_1e21_V_per_m2": -2.08, "asymmetry": 0.12, "isotope": "61Ni", "quadrupole_coupling_size_MHz": 8.14, "highest_NQR_line_MHz": 4.08}, "Ni3": {"Vzz_1e21_V_per_m2": 0.76, "asymmetry": 0.71, "isotope": "61Ni", "quadrupole_coupling_size_MHz": 2.98, "highest_NQR_line_MHz": 1.61}, "Pt1": {"Vzz_1e21_V_per_m2": 8.67, "asymmetry": 0.09, "Vzz_axis": "along a"}, "Pt2": {"Vzz_1e21_V_per_m2": 5.92, "asymmetry": 0.16, "Vzz_axis": "along a"}}}, "ground_state": {"method": "r²SCAN", "program": "our DFT code", "energy_above_hull_meV_per_atom": 8, "magnetic_order": "ferromagnetic"}, "notes_on_the_results": {"notes": ["By Löwdin's projections in our DFT code, Pt1's d orbitals hold 9.06 electrons, and dxy + dx²−y² − (dxz + dyz)/2 − dz² is −0.05, with z along the axis of Vzz; Pt2's d orbitals hold 9.07 electrons, and dxy + dx²−y² − (dxz + dyz)/2 − dz² is −0.03, with z along the axis of Vzz. These counts move charge from anions to cations, so they compare only between sites with like neighbours, and to about 0.03 electron. A positive imbalance makes Vzz more positive, but uneven p orbitals, which aren't counted, often outweigh it.", "The gradient at Pt1 and Pt2 is what is left of large parts that cancel.", "The gradient at Ni1, Ni2 and Ni3 is less sure than the known error says. In our repeats of gradients over 0.3 × 10²¹ V/m² that passed our other checks, our DFT code's and VASP's sizes differed by over a quarter at 17 of 48 sites of Ni, against 4% of the sites of most other elements.", "At Fe, Ni1, Ni2 and Ni3, a coarser mesh of k-points may change the gradient by up to a quarter, or by 0.04 × 10²¹ V/m² where it is small.", "We haven't compared a gradient at Pt1 and Pt2 with measurement, so the known error doesn't cover it.", "Where the asymmetry is near 1, Vzz's sign and axis say little."]}, "run_times": {"this_property": ["Our DFT code, r²SCAN single point with electric field gradients (8 atoms, 3,808 k-points, spin-polarised): 2.5 min on 16 vCPUs (Intel Xeon).", "Our DFT code, r²SCAN single point with electric field gradients on a coarser k-mesh as a check (8 atoms, 1,764 k-points, spin-polarised): 46 s on 16 vCPUs (Intel Xeon).", "Our DFT code, r²SCAN single point (8 atoms, 880 k-points, spin-polarised): 44 s on 16 vCPUs (AMD EPYC).", "Together these used 63 vCPU-minutes."]}}